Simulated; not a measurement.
{"series": "Crystals in P6/mmm with 1 La, 3 Rh and 2 X in the primitive cell: Hall coefficients", "what_changes": "the element X, and at times its site or the structure's type", "about": "These values are gathered from the members' own records, and the series may have further members that aren't given here. A pair of members is compared in the methods that have both. The methods disagree on it if two put it in opposite orders, each by more than any stated margin, and it's otherwise too close to tell if one is within that margin. Signs are counted likewise. A percentage is null where the mean size is within the margin. Agreement between methods doesn't show that they're right.", "quantities": [{"quantity": "the mean weak-field Hall coefficient at 295 K, for equal mean free paths, in 1e-10 m³/C", "methods_and_checks": ["Plane-wave PAW DFT, on perfect crystals at zero pressure, some of which may really be disordered, or stable only at another pressure or temperature. The main method is r²SCAN. Every method takes the main one's 0 K lattice. The transport is semiclassical, and the scattering isn't calculated: all states are assumed to have equal paths. The mean is a third of the Hall tensor's trace, and is negative for electrons. Our Hall coefficients missed their lab check, which was fixed beforehand for equal paths. In 15 nonmagnetic compounds at room temperature, two of them silicides and none an aluminide, the main method's differed from the measured ones by a median 59%, with one sign wrong, and 5 of 14 elements' signs were wrong too. For equal times the compounds' differed by 57%, with no sign wrong. With the phonons' own scattering they differed by 39%, with no sign wrong, in the 14 that gave a value. Most of the measurements are of films or were read off figures, and three doubtful ones were left out. Other studies of three of our worst misses, which we looked for only afterwards, differ from those used by up to tenfold and lie nearer to ours, so these figures may overstate our errors up to twofold."], "members": [{"member": "LaRh3B2 (P6/mmm)", "note": "In r²SCAN its ρλ differs 4.1-fold between directions, so a polycrystal's Hall coefficient can lie far from this mean.", "r²SCAN": 3.71, "PBEsol": 3.58, "LAK": 3.8, "HSE06": 4.54, "r²SCAN with spin–orbit coupling": 3.71}, {"member": "LaRh3Si2 (P6/mmm)", "note": "In HSE06 the program warned of a possible lower state, with a gap or unpaired spins, though true metals can get that warning too. None was searched for. In r²SCAN its bands' parts of the mean Hall coefficient for equal paths nearly cancel, so unequal scattering could change even its sign. In r²SCAN its ρλ differs 5-fold between directions, so a polycrystal's Hall coefficient can lie far from this mean.", "r²SCAN": -1.4, "PBEsol": -0.981, "LAK": -1.94, "HSE06": -5.08, "r²SCAN with spin–orbit coupling": -1.55}, {"member": "LaRh3Ga2 (P6/mmm)", "note": "In HSE06 the program warned of a possible lower state, with a gap or unpaired spins, though true metals can get that warning too. None was searched for. At 0 K, finer settings move r²SCAN's Hall tensor for equal paths by over 5% of its largest component. In r²SCAN its ρλ differs 4.2-fold between directions, so a polycrystal's Hall coefficient can lie far from this mean.", "r²SCAN": 2.83, "PBEsol": 3.29, "LAK": 2.98, "HSE06": 2.65, "r²SCAN with spin–orbit coupling": 2.91}], "agreement": {"margin": 0.05, "all methods": {"on_each_member's_sign": {"agree": 3, "disagree": 0}, "on_each_pair's_order": {"agree": 3, "disagree": 0}}, "PBEsol against r²SCAN": {"on_each_member's_sign": {"agree": 3, "disagree": 0}, "on_each_pair's_order": {"agree": 3, "disagree": 0}, "mean_difference": 0.25, "mean_absolute_difference_as_percent_of_the_mean_size": 12.7, "mean_absolute_difference_in_changes_between_members_as_percent_of_their_mean_size": 11.5}, "LAK against r²SCAN": {"on_each_member's_sign": {"agree": 3, "disagree": 0}, "on_each_pair's_order": {"agree": 3, "disagree": 0}, "mean_difference": -0.1, "mean_absolute_difference_as_percent_of_the_mean_size": 9.8, "mean_absolute_difference_in_changes_between_members_as_percent_of_their_mean_size": 13.5}, "HSE06 against r²SCAN": {"on_each_member's_sign": {"agree": 3, "disagree": 0}, "on_each_pair's_order": {"agree": 3, "disagree": 0}, "mean_difference": -1.01, "mean_absolute_difference_as_percent_of_the_mean_size": 59.1, "mean_absolute_difference_in_changes_between_members_as_percent_of_their_mean_size": 88.3}, "r²SCAN with spin–orbit coupling against r²SCAN": {"on_each_member's_sign": {"agree": 3, "disagree": 0}, "on_each_pair's_order": {"agree": 3, "disagree": 0}, "mean_difference": -0.0233, "mean_absolute_difference_as_percent_of_the_mean_size": 2.9, "mean_absolute_difference_in_changes_between_members_as_percent_of_their_mean_size": 4.5}}}, {"quantity": "the mean weak-field Hall coefficient at 295 K, for equal relaxation times, in 1e-10 m³/C", "methods_and_checks": ["Plane-wave PAW DFT, on perfect crystals at zero pressure, some of which may really be disordered, or stable only at another pressure or temperature. The main method is r²SCAN. Every method takes the main one's 0 K lattice. The transport is semiclassical, and the scattering isn't calculated: all states are assumed to have equal times. The mean is a third of the Hall tensor's trace, and is negative for electrons. Our Hall coefficients missed their lab check, which was fixed beforehand for equal paths. In 15 nonmagnetic compounds at room temperature, two of them silicides and none an aluminide, the main method's differed from the measured ones by a median 59%, with one sign wrong, and 5 of 14 elements' signs were wrong too. For equal times the compounds' differed by 57%, with no sign wrong. With the phonons' own scattering they differed by 39%, with no sign wrong, in the 14 that gave a value. Most of the measurements are of films or were read off figures, and three doubtful ones were left out. Other studies of three of our worst misses, which we looked for only afterwards, differ from those used by up to tenfold and lie nearer to ours, so these figures may overstate our errors up to twofold."], "members": [{"member": "LaRh3B2 (P6/mmm)", "note": "In r²SCAN its ρλ differs 4.1-fold between directions, so a polycrystal's Hall coefficient can lie far from this mean.", "r²SCAN": 4.45, "PBEsol": 4.33, "LAK": 4.87, "HSE06": 5.71, "r²SCAN with spin–orbit coupling": 4.48}, {"member": "LaRh3Si2 (P6/mmm)", "note": "In HSE06 the program warned of a possible lower state, with a gap or unpaired spins, though true metals can get that warning too. None was searched for. In r²SCAN its bands' parts of the mean Hall coefficient for equal paths nearly cancel, so unequal scattering could change even its sign. In r²SCAN its ρλ differs 5-fold between directions, so a polycrystal's Hall coefficient can lie far from this mean.", "r²SCAN": -2.47, "PBEsol": -2.07, "LAK": -2.88, "HSE06": -3.17, "r²SCAN with spin–orbit coupling": -2.42}, {"member": "LaRh3Ga2 (P6/mmm)", "note": "In HSE06 the program warned of a possible lower state, with a gap or unpaired spins, though true metals can get that warning too. None was searched for. At 0 K, finer settings move r²SCAN's Hall tensor for equal paths by over 5% of its largest component. In r²SCAN its ρλ differs 4.2-fold between directions, so a polycrystal's Hall coefficient can lie far from this mean.", "r²SCAN": 3.48, "PBEsol": 3.52, "LAK": 3.62, "HSE06": 3.47, "r²SCAN with spin–orbit coupling": 3.63}], "agreement": {"margin": 0.05, "all methods": {"on_each_member's_sign": {"agree": 3, "disagree": 0}, "on_each_pair's_order": {"agree": 3, "disagree": 0}}, "PBEsol against r²SCAN": {"on_each_member's_sign": {"agree": 3, "disagree": 0}, "on_each_pair's_order": {"agree": 3, "disagree": 0}, "mean_difference": 0.107, "mean_absolute_difference_as_percent_of_the_mean_size": 5.4, "mean_absolute_difference_in_changes_between_members_as_percent_of_their_mean_size": 7.5}, "LAK against r²SCAN": {"on_each_member's_sign": {"agree": 3, "disagree": 0}, "on_each_pair's_order": {"agree": 3, "disagree": 0}, "mean_difference": 0.05, "mean_absolute_difference_as_percent_of_the_mean_size": 9.3, "mean_absolute_difference_in_changes_between_members_as_percent_of_their_mean_size": 12.0}, "HSE06 against r²SCAN": {"on_each_member's_sign": {"agree": 3, "disagree": 0}, "on_each_pair's_order": {"agree": 3, "disagree": 0}, "mean_difference": 0.183, "mean_absolute_difference_as_percent_of_the_mean_size": 18.9, "mean_absolute_difference_in_changes_between_members_as_percent_of_their_mean_size": 28.3}, "r²SCAN with spin–orbit coupling against r²SCAN": {"on_each_member's_sign": {"agree": 3, "disagree": 0}, "on_each_pair's_order": {"agree": 3, "disagree": 0}, "mean_difference": 0.0767, "mean_absolute_difference_as_percent_of_the_mean_size": 2.2, "mean_absolute_difference_in_changes_between_members_as_percent_of_their_mean_size": 1.7}}}, {"quantity": "the transverse magnetoresistance at 295 K, in 10 T and for a path of 10 nm, in %", "methods_and_checks": ["Plane-wave PAW DFT, on perfect crystals at zero pressure, some of which may really be disordered, or stable only at another pressure or temperature. The main method is r²SCAN. Every method takes the main one's 0 K lattice. The transport is semiclassical, and the scattering isn't calculated: all states are assumed to have equal paths. It's a mean over three axes at right angles, and has no lab check."], "members": [{"member": "LaRh3B2 (P6/mmm)", "r²SCAN": 0.84, "PBEsol": 0.87, "LAK": 0.81, "HSE06": 0.77, "r²SCAN with spin–orbit coupling": 0.81}, {"member": "LaRh3Si2 (P6/mmm)", "note": "In HSE06 the program warned of a possible lower state, with a gap or unpaired spins, though true metals can get that warning too. None was searched for.", "r²SCAN": 1.5, "PBEsol": 1.6, "LAK": 1.3, "HSE06": 0.94, "r²SCAN with spin–orbit coupling": 1.3}, {"member": "LaRh3Ga2 (P6/mmm)", "note": "In HSE06 the program warned of a possible lower state, with a gap or unpaired spins, though true metals can get that warning too. None was searched for.", "r²SCAN": 1.3, "PBEsol": 1.4, "LAK": 1.3, "HSE06": 1.2, "r²SCAN with spin–orbit coupling": 1.1}], "agreement": {"margin": 0.01, "all methods": {"on_each_member's_sign": {"agree": 3, "disagree": 0}, "on_each_pair's_order": {"agree": 2, "disagree": 1}}, "PBEsol against r²SCAN": {"on_each_member's_sign": {"agree": 3, "disagree": 0}, "on_each_pair's_order": {"agree": 3, "disagree": 0}, "mean_difference": 0.0767, "mean_absolute_difference_as_percent_of_the_mean_size": 6.3, "mean_absolute_difference_in_changes_between_members_as_percent_of_their_mean_size": 10.6}, "LAK against r²SCAN": {"on_each_member's_sign": {"agree": 3, "disagree": 0}, "on_each_pair's_order": {"agree": 2, "disagree": 0, "too_close_to_tell": 1}, "mean_difference": -0.0767, "mean_absolute_difference_as_percent_of_the_mean_size": 6.3, "mean_absolute_difference_in_changes_between_members_as_percent_of_their_mean_size": 30.3}, "HSE06 against r²SCAN": {"on_each_member's_sign": {"agree": 3, "disagree": 0}, "on_each_pair's_order": {"agree": 2, "disagree": 1}, "mean_difference": -0.243, "mean_absolute_difference_as_percent_of_the_mean_size": 20.1, "mean_absolute_difference_in_changes_between_members_as_percent_of_their_mean_size": 74.2}, "r²SCAN with spin–orbit coupling against r²SCAN": {"on_each_member's_sign": {"agree": 3, "disagree": 0}, "on_each_pair's_order": {"agree": 3, "disagree": 0}, "mean_difference": -0.143, "mean_absolute_difference_as_percent_of_the_mean_size": 11.8, "mean_absolute_difference_in_changes_between_members_as_percent_of_their_mean_size": 25.8}}}]}